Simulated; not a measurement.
{"formula": "Ca2PdO4", "space_group": "Pbam", "property": "point defect", "of": {"defect": "Y on Ca's site"}, "method": {"name": "r²SCAN supercell at one k-point, searched from several starting structures in PBEsol, corrected for its size, and set against HSE06's band edges", "program": "VASP 6.6.1, with our DFT code for the band edges and the permittivity, and pydefect 0.10.1 for the correction"}, "notes": ["Charges from +1 to −1 were calculated, in a supercell of 84 atoms whose images lie 11.0 Å apart. There, at one mean-value k-point, away from Γ, VASP relaxed eleven defect structures with PBEsol, and then, with r²SCAN, the best at each charge that the defect held. A relaxation stops, often at its first step in the second functional, once it is predicted to gain under 4 meV more in the first or 8 meV in the second, and that gain is counted. One that runs out of steps may have up to 50 meV left. The size correction (after Kumagai and Oba) uses a static permittivity of 11.3 to 13.7 by axis."], "caution": "Some of these results are doubtful; see the notes after them.", "structure": {"cell": {"a": 5.756, "b": 9.422, "c": 3.204}, "sites": [["Ca", "4g", 0.0825, 0.3151, 0], ["Pd", "2b", 0, 0, 0.5], ["O", "4g", 0.213, 0.0488, 0], ["O", "4h", 0.1334, 0.8029, 0.5]], "relaxed_in": "r²SCAN", "starting_structure": "a calculated one from the Open Quantum Materials Database"}, "values": {"host_band_gap_eV": 2.44, "stable_charges": [1, 0], "further_charges_may_be_stable": true, "transition_levels": [{"charges": "+1/0", "above_valence_band_eV": 1.71, "below_conduction_band_eV": 0.72, "kind": "electron localised at the defect"}], "formation_energy_with_fermi_level_at_valence_band_top_eV": {"+1": -1.08, "0": 0.63}, "formation_energy_with_fermi_level_in_mid_gap_eV": 0.14, "growth_for_these_energies": {"chemical_potentials_from_elements_at_0_K_eV": {"Y": -8.93, "Ca": -5.9}, "in_equilibrium_with": ["solid Ca₄PdO₆ from the Materials Project", "solid CaPd₃O₄ from the Materials Project", "solid Y₂Pd₂O₇ from Alexandria"]}, "unpaired_electrons": {"+1": 0, "0": 1}, "capture_of_a_carrier": {"charge_before": 0, "captures": "hole", "zero_phonon_line_eV": 1.71, "relaxation_energy_eV": 0.7, "mean_phonon_energy_meV": 47, "huang_rhys_factor": 15.0, "classical_barrier_to_nonradiative_capture_eV": 0.37, "emission_peak_if_radiative_eV": 1.01, "emission_width_at_300_K_eV": 0.5}}, "ground_state": {"method": "r²SCAN", "program": "our DFT code", "energy_above_hull_meV_per_atom": 0, "magnetic_order": "none"}, "notes_on_the_results": {"notes": ["Aligned by the mean electrostatic potential, HSE06's valence-band top lies 0.99 eV below r²SCAN's, and its conduction-band bottom 0.42 eV above r²SCAN's, whose gap is 1.03 eV with the supercell's settings. Unless it is said below, a deep level stays put while those edges move, so its depth changes by that edge's shift.", "At the level (+1/0) the electron is localised on a single Pd (one with 6 O neighbours). Its energy is taken from the orbital that it fills, in the distorted cell with that orbital empty, since r²SCAN would spread it out, and moves with the conduction-band bottom from r²SCAN to HSE06. It isn't known whether the defect can turn negative, since no starting structure put a second electron into the first one's distortion.", "At a charge of +1, it has 7 O at 2.25 to 2.57 Å, where Ca had 7 O at 2.29 to 2.62 Å. At a charge of 0 the defect has the localised electron. 48% of its orbital is on one Pd, with 41% in all on four O nearby. The Pd's 6 bonds to O, of 2.00 to 2.09 Å, lengthen by between 0.00 and 0.19 Å.", "By these energies the crystal can't form from O₂ at 1000 K and 1 bar (−1.10 eV for O), so the growth that needs the least of that gas is taken, whether or not it is the best.", "At a charge of 0 the defect can capture a hole from the valence-band top, which frees 1.71 eV. The atoms then move, by 1.7 amu^½ Å in mass-weighted distance, and give 0.70 eV to phonons, so the emission peaks at 1.01 eV. Of that relaxation, 0.18 eV is the correction for the cell's size, mostly for the ions' polarisation beyond it. The motion and its forces are only those within the cell. By the forces that set off that motion, the phonons' mean energy is 47 meV, and so the Huang–Rhys factor is 15. That makes the band 0.43 eV wide at half its height in the cold, and 0.50 eV at 300 K. The two states' parabolas cross 0.37 eV up, which is the classical barrier to capture without light. Any error in HSE06's gap passes into these energies. Stiff modes rule the phonons' mean energy, so the Huang–Rhys factor is a lower bound. In our tests in GaN, this method's emission peaks were 0.15 to 0.9 eV too low.", "At a charge of −1 the extra electrons spread widely from each of the search's usual starting structures that settled in PBEsol, whose conduction band lies too low. A DX centre isn't ruled out.", "By this method an electron also traps itself in the perfect crystal, by 0.42 eV, so no more than the rest of its depth binds it to the defect.", "With the Fermi level less than 1.08 eV above the valence-band top its energy is below zero, so it would form until it had pushed the Fermi level back.", "Only the nearest neighbours are listed, so longer bonds may be left out. Where Y has a partly filled d shell, its levels are less sure, since r²SCAN misplaces such a shell. In such a compound of Pd, HSE06's gap may be too wide as well as too narrow, and the levels' depths err with it. The edges' error also passes into the formation energies of charged states, and of those with a shallow or localised carrier.", "The remaining notes are on the crystal's structure and ground state.", "In our tests on compounds of Rh, Ir, Pd, Pt or Au with oxygen or a halogen, so narrow a gap in r²SCAN was typically 45 to 65% narrower than HSE06's, which may itself be too wide."], "on_the_method": {"known_error": "Twenty donors' levels were 0.15 eV from measured ones on average, but the seven deeper than 0.1 eV were 0.4 off and the worst 1.4; formation energies were 0.5 eV off for Schottky and Frenkel pairs, nearly all in halides, and a like calculation of neutral oxygen vacancies was 0.8 eV off."}}, "run_times": {"this_property": ["Our DFT code, r²SCAN single point (14 atoms, 60 k-points): 8 s on 4 vCPUs (AMD EPYC).", "Our DFT code, HSE06 single point with band energies (14 atoms, 135 k-points, bands at 3 k-points): 88 s on 16 vCPUs (AMD EPYC).", "Our DFT code, r²SCAN single point with band energies (14 atoms, 135 k-points, bands at 4 k-points): 10 s on 4 vCPUs (AMD EPYC).", "Our DFT code, r²SCAN DFPT Γ-point phonons, permittivity and Born charges with their ground state (14 atoms, 120 k-points, further k-points of its own for the field's response): 54 s on 16 vCPUs (AMD EPYC).", "pydefect, finite-size charge corrections, 16 runs: 2 s each on 4 vCPUs, summing to 32 s.", "Its runs, timed or not, include those on the perfect crystal, and any on an element, but not those behind its hull of competing phases."]}}